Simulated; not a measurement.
{"formula": "Ru3Si", "space_group": "P4/mmm", "property": "orbital make-up of the electronic states", "method": {"name": "r²SCAN, with Löwdin's projections of the states", "program": "our DFT code", "known_error": "In our tests on 61 crystals, our DFT code and VASP agreed within 0.05 eV on a centre and 1 point on a share nine times in ten, but another choice of orbitals often changes a share by 10 to 60% of itself, and typically moves a centre by 0.1 eV, or by 0.3 for an early metal's d and 0.7 for a metal's p."}, "notes": ["Our DFT code projects the states on free atoms' orbitals, made orthogonal by Löwdin's method, and our own script averages over energy, so counts and shares are approximate.", "A shell's centre is the mean energy of the middle 80% of its filled states, over all its element's atoms, and its marks are the means around their 10% and 90% points. Its count includes its share of the bonds, so a formally empty shell has one too.", "Energies are from the Fermi level, and states are counted down to −12 eV, or −17 for Si 3p. A shell may have gaps between its marks, so its centre is a mean and needn't be a level. Weight in a distant band can pull a mark far out, and the centre too.", "Densities of states are of both spins, and are converged to about 5%, except beside narrow peaks and in dips. Those at the Fermi level are averaged over about 0.1 eV, so beside a steep edge they take in its tail.", "The rest of the states lies in shells that aren't named, such as most elements' outer s, or in no orbital, as between the atoms. Most metals' empty p shells aren't projected on, so their neighbours' counts and shares take in part of that weight."], "values": {"filled_shells": {"Ru 4d": {"electrons_per_atom": 7.3, "centre_eV": -3.14, "lower_mark_eV": -5.8, "upper_mark_eV": -0.8}, "Si 3p": {"electrons_per_atom": 2.6, "centre_eV": -5.28, "lower_mark_eV": -8.8, "upper_mark_eV": -1.7}}, "states_at_the_fermi_level_per_eV_per_atom": 0.61, "mean_states_per_eV_per_atom_in_ranges_from_the_fermi_level": {"−1.5 to 0 eV": 0.79, "−0.3 to 0 eV": 0.66, "0 to 0.3 eV": 0.58, "0 to 1.5 eV": 0.85}, "shares_at_the_fermi_level_percent": {"Ru 4d": 90, "Si 3p": 4, "the rest": 6}, "states_at_the_fermi_level_per_eV_per_atom_of_its_element": {"Ru 4d": 0.73, "Si 3p": 0.09}}, "structure": {"cell": {"a": 2.808, "c": 6.59}, "sites": [["Ru", "1a", 0, 0, 0], ["Ru", "2h", 0.5, 0.5, 0.28], ["Si", "1b", 0, 0, 0.5]], "relaxed_in": "r²SCAN", "starting_structure": "a calculated one from the Alexandria database"}, "ground_state": {"method": "r²SCAN", "program": "our DFT code", "energy_above_hull_meV_per_atom": 76, "magnetic_order": "none"}, "notes_on_the_results": {"notes": ["Within 1.5 eV of the Fermi level the density of states, per eV and atom and averaged over about 0.1 eV, is highest (1.35) at +0.85 eV. It stays above half of that from +0.28 to +1.33 eV. Within 1.5 eV of the Fermi level it is lowest (0.56) at +0.10 eV."]}, "run_times": {"this_property": ["Our DFT code, r²SCAN single point with density of states (4 atoms, 1,014 k-points, 5,290-point k-mesh for the density of states): 20 s on 4 vCPUs (AMD EPYC)."]}}